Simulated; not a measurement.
{"formula": "C6H6N4O3Pb", "space_group": "P-1", "property": "orbital make-up of the electronic states", "method": {"name": "r²SCAN+rVV10, with Löwdin's projections of the states", "program": "our DFT code", "known_error": "In our tests on 61 crystals, our DFT code and VASP agreed within 0.05 eV on a centre and 1 point on a share nine times in ten, but another choice of orbitals often changes a share by 10 to 60% of itself, and typically moves a centre by 0.1 eV, or by 0.3 for an early metal's d and 0.7 for a metal's p."}, "notes": ["Our DFT code projects the states on free atoms' orbitals, made orthogonal by Löwdin's method, and our own script averages over energy, so counts and shares are approximate.", "A shell's centre is the mean energy of the middle 80% of its filled states, over all its element's atoms, and its marks are the means around their 10% and 90% points. Its count includes its share of the bonds, so a formally empty shell has one too.", "Energies are from the valence-band top, and states are counted down to −12 eV, or −17 for Pb 6s. A shell may have gaps between its marks, so its centre is a mean and needn't be a level. Weight in a distant band can pull a mark far out, and the centre too.", "The shares of the highest filled and the lowest empty state are means over any states that are degenerate with them. Those within 0.3 eV can differ, since a flatter band nearby can outweigh that state.", "The rest of the states lies in shells that aren't named, such as most elements' outer s, or in no orbital, as between the atoms.", "These states are calculated without spin–orbit coupling, which would split Pb 6p.", "The remaining notes are on the crystal's structure and ground state.", "r²SCAN makes azides too stable beside N₂. So an azide can seem stable though the real one would release energy by giving off N₂.", "The gap in r²SCAN+rVV10 is typically 20 to 30% too narrow, by our tests."], "caution": "Some of these results are doubtful; see the notes after them.", "values": {"filled_shells": {"Pb 6s": {"electrons_per_atom": 1.9, "centre_eV": -5.52, "lower_mark_eV": -8.7, "upper_mark_eV": -0.7}, "Pb 6p": {"electrons_per_atom": 1.0, "centre_eV": -3.66, "lower_mark_eV": -7.6, "upper_mark_eV": -0.8}, "C 2p": {"electrons_per_atom": 2.6, "centre_eV": -5.38, "lower_mark_eV": -10.2, "upper_mark_eV": -1.5}, "O 2p": {"electrons_per_atom": 4.8, "centre_eV": -3.64, "lower_mark_eV": -7.6, "upper_mark_eV": -1.3}, "N 2p": {"electrons_per_atom": 3.3, "centre_eV": -4.26, "lower_mark_eV": -7.8, "upper_mark_eV": -0.3}, "H 1s": {"electrons_per_atom": 0.6, "centre_eV": -6.42, "lower_mark_eV": -10.1, "upper_mark_eV": -3.4}}, "shares_within_0.3_eV_of_the_valence_band_top_percent": {"N 2p": 72, "O 2p": 10, "Pb 6s": 10, "Pb 6p": 3, "C 2p": 3, "the rest": 2}, "shares_within_0.3_eV_of_the_conduction_band_bottom_percent": {"C 2p": 70, "N 2p": 12, "O 2p": 11, "Pb 6p": 3, "the rest": 4}, "shares_of_the_highest_filled_state_percent": {"N 2p": 57, "O 2p": 18, "Pb 6s": 14, "C 2p": 5, "Pb 6p": 3, "H 1s": 1, "the rest": 3}, "shares_of_the_lowest_empty_state_percent": {"C 2p": 69, "O 2p": 13, "N 2p": 11, "Pb 6p": 3, "the rest": 4}}, "structure": {"cell": {"a": 6.864, "b": 7.92, "c": 8.559, "alpha": 87.19, "beta": 70.17, "gamma": 69.75}, "sites": [["Pb", "2i", 0.0627, 0.4114, 0.2236], ["C", "2i", 0.1636, 0.9075, 0.6363], ["C", "2i", 0.1626, 0.2216, 0.6051], ["C", "2i", 0.2291, 0.0339, 0.5339], ["C", "2i", 0.3257, 0.6893, 0.4183], ["C", "2i", 0.3478, 0.9822, 0.3655], ["C", "2i", 0.3972, 0.807, 0.3069], ["O", "2i", 0.0701, 0.2532, 0.7622], ["O", "2i", 0.1926, 0.343, 0.51], ["O", "2i", 0.2069, 0.1053, 0.017], ["N", "2i", 0.2088, 0.7389, 0.58], ["N", "2i", 0.21, 0.5351, 0.9174], ["N", "2i", 0.3157, 0.6284, 0.9093], ["N", "2i", 0.4226, 0.7165, 0.9025], ["H", "2i", 0.0662, 0.9442, 0.7672], ["H", "2i", 0.1612, 0.1453, 0.9207], ["H", "2i", 0.2842, 0.9754, -0.0049], ["H", "2i", 0.3615, 0.5504, 0.379], ["H", "2i", 0.4036, 0.0774, 0.283], ["H", "2i", 0.4917, 0.7609, 0.1775]], "relaxed_in": "r²SCAN+rVV10", "starting_structure": "a measured one from the Crystallography Open Database"}, "ground_state": {"method": "r²SCAN+rVV10", "program": "our DFT code", "energy_above_hull_meV_per_atom": 235, "magnetic_order": "none"}, "notes_on_the_results": {"notes": ["What a shell has below the lowest energy that is counted, as in the 2s bands of N, O and F, is left out, so its count can be short. That limit may run through a band here, so the marks and centres of C 2p and H 1s may depend on it."]}, "run_times": {"this_property": ["Our DFT code, r²SCAN+rVV10 single point with density of states (40 atoms, 48 k-points, 504-point k-mesh for the density of states): 1.8 min on 16 vCPUs (AMD EPYC)."]}}